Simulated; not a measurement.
{"formula": "ScAg6Zn8", "space_group": "R-3", "property": "electric field gradients and quadrupole couplings", "method": {"name": "r²SCAN", "program": "dft", "known_error": "In our tests on 74 crystals, 83 quadrupole couplings of various elements lay typically 10% from the measured ones, and within 25% four times in five, though small ones can be far off."}, "notes": ["The gradients are for atoms at rest. Vzz is the tensor's principal value of largest size. A coupling is the size of eQVzz/h, for the isotope's tabulated quadrupole moment Q (Stone, IAEA, INDC(NDS)-0833, 2021). A site's number counts its element's sites in the structure's order."], "caution": "Some of these results are doubtful; see the notes after them.", "structure": {"cell": {"a": 7.566, "c": 15.06}, "sites": [["Sc", "3a", 0, 0, 0], ["Ag", "18f", 0.0324, 0.2354, 0.6409], ["Zn", "6c", 0, 0, 0.2088], ["Zn", "18f", 0.0042, 0.324, 0.1415]], "relaxed_in": "r²SCAN", "starting_structure": "a calculated one from the Alexandria database"}, "values": {"sites": {"Sc": {"Vzz_1e21_V_per_m2": 1.98, "asymmetry": 0.0, "Vzz_axis": "along c (towards a neighbouring Zn)", "isotope": "45Sc", "quadrupole_coupling_size_MHz": 10.5, "highest_NQR_line_MHz": 2.26}, "Ag": {"Vzz_1e21_V_per_m2": -4.54, "asymmetry": 0.35}, "Zn1": {"Vzz_1e21_V_per_m2": 0.73, "asymmetry": 0.0, "isotope": "67Zn", "quadrupole_coupling_size_MHz": 2.16, "highest_NQR_line_MHz": 0.649}, "Zn2": {"Vzz_1e21_V_per_m2": -2.56, "asymmetry": 0.86, "isotope": "67Zn", "quadrupole_coupling_size_MHz": 7.55, "highest_NQR_line_MHz": 2.04}}}, "ground_state": {"method": "r²SCAN", "program": "dft", "energy_above_hull_meV_per_atom": 110, "magnetic_order": "none"}, "notes_on_the_results": {"notes": ["At Ag, Zn1 and Zn2, a coarser mesh of k-points may change the gradient by up to a quarter, or by 0.04 × 10²¹ V/m² where it is small.", "Where the asymmetry is near 1, Vzz's sign and axis say little."]}, "run_times": {"this_property": ["r²SCAN single point with electric field gradients, 2 runs (15 atoms): 16 s (400 k-points) and 44 s (10×10×10 k-mesh) on 16 vCPUs (Intel Xeon)."]}}